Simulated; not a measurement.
{"formula": "RhH2Cl6", "space_group": "C2/c", "property": "band gap", "method": {"name": "HSE06, without phonons or spin–orbit coupling", "program": "dft", "known_error": "In our one test on a magnet of a 4d or 5d metal HSE06's gap was about 2 eV wider than the measured one, and in 44 magnetic insulators of 3d metals it missed by 0.7 eV on average."}, "notes": ["An atomic sphere holds only a third to three quarters of a 4d or 5d ion's spin.", "Coordinates of k are in the reciprocal axes of the conventional cell.", "The remaining notes are on the crystal's structure and ground state.", "r²SCAN+rVV10 can choose the wrong magnetic order, or give one to a crystal that really has none."], "caution": "The crystal's structure or ground state is in some doubt; see the notes after the results.", "structure": {"cell": {"a": 12.109, "b": 10.638, "c": 5.96, "beta": 98.63}, "sites": [["Rh", "4e", 0, 0.0857, 0.25], ["H", "8f", 0.123, 0.4773, 0.7929], ["Cl", "8f", 0.1064, 0.0782, 0.6136], ["Cl", "8f", 0.1163, 0.2287, 0.1352], ["Cl", "8f", 0.1298, 0.4091, 0.614]], "relaxed_in": "r²SCAN+rVV10", "starting_structure": "a calculated one from the Alexandria database"}, "values": {"band_gap_eV": 1.25, "gap_type": "direct", "valence_top_at": "zone-boundary point k = (1, 0, 0)", "conduction_bottom_at": "zone-boundary point k = (1, 0, 0)", "least_direct_gap_eV": 1.25, "sizes_of_the_largest_moments_within_atomic_spheres_μB": {"Rh": 0.52, "Cl": 0.13}}, "ground_state": {"method": "r²SCAN+rVV10", "program": "dft", "energy_above_hull_meV_per_atom": 72, "band_gap_eV": 0.22, "magnetic_order": "antiferromagnetic"}, "notes_on_the_results": {"notes": ["The conduction bands are as low at the zone-boundary point k = (1, 0, −0.5), to within 0.01 eV.", "The remaining notes are on the crystal's structure and ground state.", "The ground state leaves out spin–orbit coupling, which is strong on Rh, and can change or remove the moments, and with them the order and any gap."]}, "run_times": {"this_property": ["HSE06 single point with band energies, 2 runs (18 atoms, 24 k-points, spin-polarised): 81 s (bands at 3 k-points) and 97 s (bands at 5 k-points) on 16 vCPUs (Intel Xeon)."]}}